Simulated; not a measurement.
{"property": "core-level binding energies and their shifts (XPS)", "surface": "bare Ge(100), with buckled dimers (p(2×2))", "species": "TiCl4 (titanium tetrachloride), adsorbed whole. Its Ti is bonded to 1 Ge of the surface; 1 of its Cl is bonded to 1 Ge of the surface.", "structure_from": "r²SCAN+rVV10 in our DFT code relaxed it, after a search with a learned potential. It's the lowest structure found in which the adsorbate stays whole, and its reactions, which may lead lower, weren't searched for. In that functional it lies at -1.15 eV from the clean slab and the free adsorbate.", "series": ["Core levels after adsorption of compounds of Ti on bare Ge(100), with buckled dimers (p(2×2)), changing the ligands", "Core levels after adsorption of the compounds MCl4 on bare Ge(100), with buckled dimers (p(2×2)), changing the central atom M", "Core levels after adsorption of TiCl4 on the bare (100) faces of group IV, changing the crystal", "Core levels after adsorption of TiCl4 on Ge(100), changing how the surface is ended"], "slab": "The slab was cut from the bulk crystal, with 7 atomic layers and an H-capped back. The lowest 2 layers and their H are held. Here its cell has 56 Ge, 16 H, Ti and 4 Cl in all, on 1.28 nm², which makes 0.78 of the added species per nm². The p(2×2) buckling stands in for the real face's closely related c(4×2).", "definition": "A binding energy is the energy that takes one electron out of that atom's core shell, with the other electrons relaxed and the nuclei held, as in the main line of an X-ray photoelectron spectrum (XPS). It counts from the clean face's vacuum level, with the substrate's own lines held where they are on the clean face, as spectra are aligned in practice. A measured spectrum counts from the sample's Fermi level, and so lies several eV lower, so it's the distances between the lines here, the substrate's included, that compare with one. A shift is this line less the other, so that a positive one is a higher binding energy. Its initial-state part is the change in the depth of the shell's Kohn–Sham level without a hole, and its final-state part is the rest, which is negative where the hole is better screened. Satellites, multiplets and vibrations are left out.", "method": "Plane-wave PAW DFT in VASP 6.6.1, in r²SCAN, HSE06 and PBEsol, all on that one structure, with a cutoff of 450 eV, real-space projectors, Gaussian smearing of 0.05 eV, a shifted 2×2 mesh, and the Coulomb kernel cut off across the vacuum. The PAW files are Ge_d, H, Ti_sv and Cl_GW. Each energy is the difference of two self-consistent total energies, with and without the hole (ΔSCF). The hole is spherical and has no spin, and the rest of the core is frozen. The runs have no spin. The electron leaves the slab. Our own classical correction turns the thin slab, with a hole in every cell, into a thick solid with one hole. It treats the hole as a charge in a layered dielectric (after Komsa and Pasquarello, Phys. Rev. Lett. 110, 095505, 2013), whose permittivity is the slab's own answer to a field in r²SCAN. With a hole the bands' fillings are held, with few or no empty bands, so VASP's warnings of too few bands and of their order are expected. The energy is minimised until a step gains under 3 meV, or for at most 16 steps (twice, if those still gain over 30), in PBEsol from the ground state's orbitals, and then in each other functional from the last one's. That aims at the state which grows out of the ground state, though where the hole pulls an empty level down, electrons can drift into it. Ge's 3d shell is in the valence, so a hole in its 3p shell stands in for one in 3d. HSE06 took one point of that mesh, plus r²SCAN's change from there to the whole mesh. Charges are Bader's, from critic2, and count the hole's own. They're only a rough guide to a shift, since a hole makes its atom's basin swell, and the border between two atoms of one element moves easily. So a species' gain of Bader electrons overstates what the hole draws from the slab, most of all where its atom is bonded to the surface. A bond here is a distance within about 0.4 Å of the sum of two covalent radii.", "scale": "The calculation gives only differences, so each functional is made to match one measured line of each element, which no shift depends on: Ti 2p3/2 at 453.8 eV from the Fermi level in titanium (as given by the X-Ray Data Booklet), with HSE06 made to match r²SCAN on TiCl4 gas instead; Cl 2p3/2 at 207.39 eV in HCl gas (as given by Beach, 1985); Ge 3d5/2 at 36.85 eV in GeH4 gas (our estimate from the unresolved doublet's 36.9 eV in Perry and Jolly, 1973, on a later calibration). ", "known_errors": "Our lab check was on bare and ended faces of Si, Ge, diamond and SiC, small organic molecules on Si and Ge, and bare III–V faces. r²SCAN missed 31 measured shifts between two lines of one element in one sample by 0.12 eV on average, or 25% of their mean size (HSE06 by 0.12 eV and PBEsol by 0.14 eV), and by 0.6 at most, and had the right sign in 24 of the 25 of 0.2 eV or more. It missed 6 distances between lines of unlike elements by 0.17 eV on average, or 0.06% (HSE06 by 0.16 eV and PBEsol by 0.24 eV), and by 0.3 at most. In a change of those from one species or surface to another it missed by 0.23 eV, or 25% of the changes' mean size. That met our own marks. It had no case like this one, with such a species on this sort of substrate, so these values' errors may be larger. A transition metal's own line in a compound is less sure: r²SCAN missed 6 measured shifts of Ti, Cr, Fe and Co between gases by 0.45 eV on average, or 18% (HSE06 by 0.30 eV). The scale of Ti is set in a metallic crystal, and carries over to other materials less well. On such scales r²SCAN's binding energies of gases were off from measurements by -0.1 to +0.1 eV for Sn, -1.2 to -0.3 eV for Ti, -1.1 to -0.3 eV for Cr, +0.3 to +0.4 eV for Fe and +0.2 to +0.9 eV for Co (at most 0.3%), and no other element was tested. A distance between such a line and another element's has that error too, and shifts between like compounds should be surer. On the molecules by which we chose the PAW files, r²SCAN's shifts differed on average from those of all-electron PySCF, whose whole core relaxes, by 0.09 eV for Ti (3%; 3 molecules; 0.10 eV in the final-state part alone), 0.09 eV for Cl (3%; 7 molecules; 0.03 eV in the final-state part alone) and 0.04 eV for Ge (1%; 5 molecules; 0.10 eV in the final-state part alone). In tests on a few insulators and semiconductors, a line moved by 0.03 eV on average and 0.16 at most with the holes twice as far apart, at the same coverage (21 holes, in PBEsol); by 0.03 eV on average and 0.10 at most with a thicker slab (9 holes, in PBEsol); by 0.01 eV on average and 0.08 at most with a finer k-mesh (15 holes, in PBEsol); by 0.03 eV on average and 0.13 at most with a cutoff of 600 eV and exact projectors (9 holes, in r²SCAN). No shift of a surface species from a free molecule was checked against measurements, and such a one also has the error of the face's vacuum level. The lines are for this coverage, and include the field of the species in the other cells. In three PBEsol tests outside metals, a quarter of the coverage moved a line by 0.14 to 0.37 eV, or 14 to 27% of the species' change to the vacuum level. A line also depends on its structure: bonds 0.02 Å shorter moved one molecule's Hf 4f by 0.22 eV.", "substrate": {"about": "Its own lines are of a hole on one atom near the clean slab's middle, which is only 4 Å under its outermost atoms, moved by their initial-state shifts to the mean of that element's atoms there.", "binding_energy_eV": {"Ge 3d5/2": {"r²SCAN": 33.8, "HSE06": 33.82, "PBEsol": 33.82}}, "standard_deviation_of_those_atoms'_levels_in_r²SCAN_eV": {"Ge": 0.07}, "electronic_permittivity_in_the_slab's_middle_in_r²SCAN": 17.0, "change_of_the_vacuum_level_from_the_clean_face's_in_r²SCAN_eV": 0.49}, "lines": [{"line": "Ti 2p3/2", "atom": "Ti1", "which_is": "Ti in TiCl4, bonded to 4 Cl, and to Ge of the surface", "atoms_like_it_with_itself": 1, "bond_lengths_ang": {"Cl": [2.18, 2.27, 2.29, 2.42], "surface Ge": [2.6]}, "height_over_the_clean_face's_outermost_heavy_atom_ang": 1.7, "doubt": "Its energy was slow to settle, probably as electrons drifted into a level that the hole pulls down. So every functional's value may include some or all of that transfer, and a measured line may be split, or lie higher. ", "binding_energy_eV": {"r²SCAN": 460.94, "HSE06": 460.75, "PBEsol": 460.68}, "shifts": [{"from": "free TiCl4's Ti bonded to 4 Cl", "eV": {"r²SCAN": -4.02, "HSE06": -4.21, "PBEsol": -3.87}, "initial-state_part_in_r²SCAN_eV": -0.95, "final-state_part_in_r²SCAN_eV": -3.07}], "in_r²SCAN": {"bader_charge_without_and_with_the_hole_e": [1.83, 1.5], "species'_gain_of_bader_electrons_with_the_hole": 0.84, "correction_for_the_hole's_images_already_included_eV": 2.29}}, {"line": "Cl 2p3/2", "atom": "Cl2", "which_is": "Cl in TiCl4, bonded to Ti, and to Ge of the surface", "atoms_like_it_with_itself": 1, "bond_lengths_ang": {"Ti": [2.42], "surface Ge": [2.44]}, "height_over_the_clean_face's_outermost_heavy_atom_ang": 1.6, "binding_energy_eV": {"r²SCAN": 203.81, "HSE06": 203.77, "PBEsol": 203.77}, "shifts": [{"from": "free TiCl4's Cl bonded to Ti", "eV": {"r²SCAN": -2.22, "HSE06": -2.29, "PBEsol": -2.26}, "initial-state_part_in_r²SCAN_eV": -0.16, "final-state_part_in_r²SCAN_eV": -2.06}], "in_r²SCAN": {"bader_charge_without_and_with_the_hole_e": [-0.59, 0.01], "species'_gain_of_bader_electrons_with_the_hole": 0.36, "correction_for_the_hole's_images_already_included_eV": 2.47}}, {"line": "Cl 2p3/2", "atom": "Cl3", "which_is": "Cl in TiCl4, bonded to Ti", "atoms_like_it_with_itself": 3, "bond_lengths_ang": {"Ti": [2.29]}, "height_over_the_clean_face's_outermost_heavy_atom_ang": 1.9, "binding_energy_eV": {"r²SCAN": 203.05, "HSE06": 203.04, "PBEsol": 203.09}, "shifts": [{"from": "free TiCl4's Cl bonded to Ti", "eV": {"r²SCAN": -2.98, "HSE06": -3.02, "PBEsol": -2.94}, "initial-state_part_in_r²SCAN_eV": -0.93, "final-state_part_in_r²SCAN_eV": -2.05}], "in_r²SCAN": {"bader_charge_without_and_with_the_hole_e": [-0.6, 0.01], "species'_gain_of_bader_electrons_with_the_hole": 0.3, "range_of_the_like_atoms'_initial-state_shifts_from_this_one_eV": [-0.03, 0.13], "correction_for_the_hole's_images_already_included_eV": 2.56}}, {"line": "Ge 3d5/2", "atom": "Ge4", "which_is": "surface Ge bonded to 3 Ge, and to Ti of the species", "atoms_like_it_with_itself": 1, "bond_lengths_ang": {"Ge": [2.45, 2.49, 2.49], "species Ti": [2.6]}, "height_over_the_clean_face's_outermost_heavy_atom_ang": -0.4, "binding_energy_eV": {"r²SCAN": 33.56, "HSE06": 33.67, "PBEsol": 33.58}, "shifts": [{"from": "the substrate's own line", "eV": {"r²SCAN": -0.24, "HSE06": -0.15, "PBEsol": -0.24}, "initial-state_part_in_r²SCAN_eV": -0.21, "final-state_part_in_r²SCAN_eV": -0.03}], "in_r²SCAN": {"bader_charge_without_and_with_the_hole_e": [-0.08, -0.39], "correction_for_the_hole's_images_already_included_eV": 2.29}}, {"line": "Ge 3d5/2", "atom": "Ge5", "which_is": "surface Ge bonded to 3 Ge, and to Cl of the species", "atoms_like_it_with_itself": 1, "bond_lengths_ang": {"Ge": [2.47, 2.48, 2.59], "species Cl": [2.44]}, "height_over_the_clean_face's_outermost_heavy_atom_ang": -0.6, "binding_energy_eV": {"r²SCAN": 34.24, "HSE06": 34.32, "PBEsol": 34.22}, "shifts": [{"from": "the substrate's own line", "eV": {"r²SCAN": 0.44, "HSE06": 0.5, "PBEsol": 0.39}, "initial-state_part_in_r²SCAN_eV": 0.32, "final-state_part_in_r²SCAN_eV": 0.12}], "in_r²SCAN": {"bader_charge_without_and_with_the_hole_e": [0.26, 0.04], "correction_for_the_hole's_images_already_included_eV": 2.29}}], "agreement_of_the_functionals": {"shifts_whose_sign_they_agree_on": 5, "shifts_whose_sign_they_disagree_on": 0, "their_mean_span": "0.14 eV, or 7% of the shifts' mean size"}, "clean_face's_top_atoms'_binding_energies_in_r²SCAN_eV": ["Ge bonded to 3 Ge, 0.0 Å deep: 33.29", "Ge bonded to 4 Ge, 1.6 Å deep: 33.65", "Ge bonded to 3 Ge, 0.8 Å deep: 33.86"], "structure": {"about": "In Å, with z along the outward normal. The atoms with lines are numbered, and the rest of the species and the slab's nearest atoms follow.", "cell_ang": [[11.313, 0.0, 0.0], [0.0, 11.313, 0.0], [0.0, 0.0, 24.0]], "atoms": ["Ti1 0.00 0.00 0.00", "Cl2 1.57 1.85 -0.13", "Cl3 1.74 -1.49 0.14", "Ge4 -0.48 -1.43 -2.11", "Ge5 2.52 1.28 -2.30", "Cl -1.72 1.25 -0.81", "Cl -0.95 -0.56 1.89", "Ge -2.36 -2.32 -3.41", "Ge 0.51 0.41 -3.46", "Ge 3.42 3.35 -3.31", "Ge 1.27 -3.13 -2.59", "Ge 4.29 -0.50 -1.67", "Ge 8.95 3.51 -3.35", "Ge 4.71 1.99 -4.91", "Ge 1.92 -0.87 -4.98", "Ge 6.82 2.63 -2.57"]}, "run_times": ["the ground state of a slab in VASP, in PBEsol and then r²SCAN, with its answer to a field (77 atoms): 920 s on 16 vCPUs (Intel Xeon).", "the ground state of a slab in VASP, in PBEsol and then r²SCAN and then HSE06 (77 atoms): 2,814 s on 16 vCPUs (Intel Xeon).", "a core hole of a slab in VASP, in PBEsol and then r²SCAN, 5 runs (77 atoms): 523 to 1,061 s each on 16 vCPUs (AMD EPYC, Intel Xeon).", "a core hole of a slab in VASP, in PBEsol and then r²SCAN and then HSE06, 5 runs (77 atoms): 1,714 to 2,782 s each on 16 vCPUs (AMD EPYC, Intel Xeon)."]}